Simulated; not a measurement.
{"series": "on Si(100)-(2×1), with one H on each dimer atom: ZnL₂ binds at Si–H and loses L as HL", "what_changes": "the ligand L", "about": "These values are gathered from the members' own records, and the series may have further members that aren't given here. A pair of members is compared in the methods that have both. The methods disagree on it if two put it in opposite orders, each by more than any stated margin, and it's otherwise too close to tell if one is within that margin. Signs are counted likewise. A percentage is null where the mean size is within the margin. Agreement between methods doesn't show that they're right.", "quantities": [{"quantity": "the barrier from the lowest earlier minimum on the surface to the saddle, in eV", "methods_and_checks": ["Plane-wave PAW DFT on slabs in VASP 6.6.1, with no zero-point terms. A learned potential proposed the structures, r²SCAN+rVV10 converged them, and any other method is a single point on those. This sort of step hasn't been checked against measurements. Where 17 of our saddles' energies from the gas were set against experiments, mostly for small molecules on silicon and metals, r²SCAN+rVV10 was off by 0.38 eV on average (70% of their mean size), and too low in 16. On the same structures the error was 0.30 eV (55%) in rev-vdW-DF2, 0.28 eV (51%) in RPBE. These checks, and any counts of repeated searches, are from calculations in our DFT code, another code. On our DFT code's structures for 81 cases, VASP's barriers and energies differed from that code's by a mean 0.016 eV in r²SCAN+rVV10 (1.4% of their mean size), by 0.009 eV or less in HSE06-D3(BJ) and RPBE (under 1%), and by 0.031 eV in rev-vdW-DF2 (3%). In the 38 quickest of 64 cases that were repeated whole, r²SCAN+rVV10's values differed by a median 0.013 eV (1%). But three of those searches ended with another path or site, and had values up to fourfold, or 1.5 eV, apart. RPBE has no dispersion term, so can put a state that dispersion binds, as it does a large adsorbed molecule, far too high. The methods' agreement is therefore also counted without it. A value “on a cluster” is a hybrid's on the slab, corrected to the named method on a cluster that is cut from it, and so isn't independent of that hybrid's."], "members": [{"member": "Cl", "r²SCAN+rVV10": 1.33, "CCSD(T) on a cluster": 1.6, "HSE06-D3(BJ)": 1.37, "rev-vdW-DF2": 1.21, "RPBE": 1.01, "ωB97M-V on a cluster": 1.65}, {"member": "Me", "r²SCAN+rVV10": 1.4, "CCSD(T) on a cluster": 1.68, "HSE06-D3(BJ)": 1.48, "rev-vdW-DF2": 1.39, "RPBE": 1.22, "ωB97M-V on a cluster": 1.76}], "agreement": {"margin": 0.03, "all methods but CCSD(T) on a cluster and RPBE and ωB97M-V on a cluster": {"on_each_member's_sign": {"agree": 2, "disagree": 0}, "on_each_pair's_order": {"agree": 1, "disagree": 0}}, "all methods": {"on_each_member's_sign": {"agree": 2, "disagree": 0}, "on_each_pair's_order": {"agree": 1, "disagree": 0}}, "HSE06-D3(BJ) against r²SCAN+rVV10": {"on_each_member's_sign": {"agree": 2, "disagree": 0}, "on_each_pair's_order": {"agree": 1, "disagree": 0}, "mean_difference": 0.06, "mean_absolute_difference_as_percent_of_the_mean_size": 4.4, "mean_absolute_difference_in_changes_between_members_as_percent_of_their_mean_size": 57.1}, "rev-vdW-DF2 against r²SCAN+rVV10": {"on_each_member's_sign": {"agree": 2, "disagree": 0}, "on_each_pair's_order": {"agree": 1, "disagree": 0}, "mean_difference": -0.065, "mean_absolute_difference_as_percent_of_the_mean_size": 4.8, "mean_absolute_difference_in_changes_between_members_as_percent_of_their_mean_size": 157.1}, "CCSD(T) on a cluster against r²SCAN+rVV10": {"on_each_member's_sign": {"agree": 2, "disagree": 0}, "on_each_pair's_order": {"agree": 1, "disagree": 0}, "mean_difference": 0.275, "mean_absolute_difference_as_percent_of_the_mean_size": 20.1, "mean_absolute_difference_in_changes_between_members_as_percent_of_their_mean_size": 14.3}, "RPBE against r²SCAN+rVV10": {"on_each_member's_sign": {"agree": 2, "disagree": 0}, "on_each_pair's_order": {"agree": 1, "disagree": 0}, "mean_difference": -0.25, "mean_absolute_difference_as_percent_of_the_mean_size": 18.3, "mean_absolute_difference_in_changes_between_members_as_percent_of_their_mean_size": 200.0}, "ωB97M-V on a cluster against r²SCAN+rVV10": {"on_each_member's_sign": {"agree": 2, "disagree": 0}, "on_each_pair's_order": {"agree": 1, "disagree": 0}, "mean_difference": 0.34, "mean_absolute_difference_as_percent_of_the_mean_size": 24.9, "mean_absolute_difference_in_changes_between_members_as_percent_of_their_mean_size": 57.1}}}, {"quantity": "the largest rise on the whole way from the reactants to the products, any desorption included, in eV", "methods_and_checks": ["Plane-wave PAW DFT on slabs in VASP 6.6.1, with no zero-point terms. A learned potential proposed the structures, r²SCAN+rVV10 converged them, and any other method is a single point on those. This sort of step hasn't been checked against measurements. Where 17 of our saddles' energies from the gas were set against experiments, mostly for small molecules on silicon and metals, r²SCAN+rVV10 was off by 0.38 eV on average (70% of their mean size), and too low in 16. On the same structures the error was 0.30 eV (55%) in rev-vdW-DF2, 0.28 eV (51%) in RPBE. These checks, and any counts of repeated searches, are from calculations in our DFT code, another code. On our DFT code's structures for 81 cases, VASP's barriers and energies differed from that code's by a mean 0.016 eV in r²SCAN+rVV10 (1.4% of their mean size), by 0.009 eV or less in HSE06-D3(BJ) and RPBE (under 1%), and by 0.031 eV in rev-vdW-DF2 (3%). In the 38 quickest of 64 cases that were repeated whole, r²SCAN+rVV10's values differed by a median 0.013 eV (1%). But three of those searches ended with another path or site, and had values up to fourfold, or 1.5 eV, apart. RPBE has no dispersion term, so can put a state that dispersion binds, as it does a large adsorbed molecule, far too high. The methods' agreement is therefore also counted without it. A value “on a cluster” is a hybrid's on the slab, corrected to the named method on a cluster that is cut from it, and so isn't independent of that hybrid's."], "members": [{"member": "Cl", "r²SCAN+rVV10": 1.33, "CCSD(T) on a cluster": 1.6, "HSE06-D3(BJ)": 1.37, "rev-vdW-DF2": 1.21, "RPBE": 1.35, "ωB97M-V on a cluster": 1.65}, {"member": "Me", "r²SCAN+rVV10": 1.4, "CCSD(T) on a cluster": 1.68, "HSE06-D3(BJ)": 1.48, "rev-vdW-DF2": 1.39, "RPBE": 1.58, "ωB97M-V on a cluster": 1.76}], "agreement": {"margin": 0.03, "all methods but CCSD(T) on a cluster and RPBE and ωB97M-V on a cluster": {"on_each_member's_sign": {"agree": 2, "disagree": 0}, "on_each_pair's_order": {"agree": 1, "disagree": 0}}, "all methods": {"on_each_member's_sign": {"agree": 2, "disagree": 0}, "on_each_pair's_order": {"agree": 1, "disagree": 0}}, "HSE06-D3(BJ) against r²SCAN+rVV10": {"on_each_member's_sign": {"agree": 2, "disagree": 0}, "on_each_pair's_order": {"agree": 1, "disagree": 0}, "mean_difference": 0.06, "mean_absolute_difference_as_percent_of_the_mean_size": 4.4, "mean_absolute_difference_in_changes_between_members_as_percent_of_their_mean_size": 57.1}, "rev-vdW-DF2 against r²SCAN+rVV10": {"on_each_member's_sign": {"agree": 2, "disagree": 0}, "on_each_pair's_order": {"agree": 1, "disagree": 0}, "mean_difference": -0.065, "mean_absolute_difference_as_percent_of_the_mean_size": 4.8, "mean_absolute_difference_in_changes_between_members_as_percent_of_their_mean_size": 157.1}, "CCSD(T) on a cluster against r²SCAN+rVV10": {"on_each_member's_sign": {"agree": 2, "disagree": 0}, "on_each_pair's_order": {"agree": 1, "disagree": 0}, "mean_difference": 0.275, "mean_absolute_difference_as_percent_of_the_mean_size": 20.1, "mean_absolute_difference_in_changes_between_members_as_percent_of_their_mean_size": 14.3}, "RPBE against r²SCAN+rVV10": {"on_each_member's_sign": {"agree": 2, "disagree": 0}, "on_each_pair's_order": {"agree": 1, "disagree": 0}, "mean_difference": 0.1, "mean_absolute_difference_as_percent_of_the_mean_size": 7.3, "mean_absolute_difference_in_changes_between_members_as_percent_of_their_mean_size": 228.6}, "ωB97M-V on a cluster against r²SCAN+rVV10": {"on_each_member's_sign": {"agree": 2, "disagree": 0}, "on_each_pair's_order": {"agree": 1, "disagree": 0}, "mean_difference": 0.34, "mean_absolute_difference_as_percent_of_the_mean_size": 24.9, "mean_absolute_difference_in_changes_between_members_as_percent_of_their_mean_size": 57.1}}}, {"quantity": "the saddle's energy from the gas, in eV", "methods_and_checks": ["Plane-wave PAW DFT on slabs in VASP 6.6.1, with no zero-point terms. A learned potential proposed the structures, r²SCAN+rVV10 converged them, and any other method is a single point on those. This sort of step hasn't been checked against measurements. Where 17 of our saddles' energies from the gas were set against experiments, mostly for small molecules on silicon and metals, r²SCAN+rVV10 was off by 0.38 eV on average (70% of their mean size), and too low in 16. On the same structures the error was 0.30 eV (55%) in rev-vdW-DF2, 0.28 eV (51%) in RPBE. These checks, and any counts of repeated searches, are from calculations in our DFT code, another code. On our DFT code's structures for 81 cases, VASP's barriers and energies differed from that code's by a mean 0.016 eV in r²SCAN+rVV10 (1.4% of their mean size), by 0.009 eV or less in HSE06-D3(BJ) and RPBE (under 1%), and by 0.031 eV in rev-vdW-DF2 (3%). In the 38 quickest of 64 cases that were repeated whole, r²SCAN+rVV10's values differed by a median 0.013 eV (1%). But three of those searches ended with another path or site, and had values up to fourfold, or 1.5 eV, apart. RPBE has no dispersion term, so can put a state that dispersion binds, as it does a large adsorbed molecule, far too high. The methods' agreement is therefore also counted without it. A value “on a cluster” is a hybrid's on the slab, corrected to the named method on a cluster that is cut from it, and so isn't independent of that hybrid's."], "members": [{"member": "Cl", "r²SCAN+rVV10": 0.77, "CCSD(T) on a cluster": 0.99, "HSE06-D3(BJ)": 0.74, "rev-vdW-DF2": 0.78, "RPBE": 1.35, "ωB97M-V on a cluster": 1.08}, {"member": "Me", "r²SCAN+rVV10": 0.99, "CCSD(T) on a cluster": 1.22, "HSE06-D3(BJ)": 1.0, "rev-vdW-DF2": 1.04, "RPBE": 1.58, "ωB97M-V on a cluster": 1.32}], "agreement": {"margin": 0.03, "all methods but CCSD(T) on a cluster and RPBE and ωB97M-V on a cluster": {"on_each_member's_sign": {"agree": 2, "disagree": 0}, "on_each_pair's_order": {"agree": 1, "disagree": 0}}, "all methods": {"on_each_member's_sign": {"agree": 2, "disagree": 0}, "on_each_pair's_order": {"agree": 1, "disagree": 0}}, "HSE06-D3(BJ) against r²SCAN+rVV10": {"on_each_member's_sign": {"agree": 2, "disagree": 0}, "on_each_pair's_order": {"agree": 1, "disagree": 0}, "mean_difference": -0.01, "mean_absolute_difference_as_percent_of_the_mean_size": 2.3, "mean_absolute_difference_in_changes_between_members_as_percent_of_their_mean_size": 18.2}, "rev-vdW-DF2 against r²SCAN+rVV10": {"on_each_member's_sign": {"agree": 2, "disagree": 0}, "on_each_pair's_order": {"agree": 1, "disagree": 0}, "mean_difference": 0.03, "mean_absolute_difference_as_percent_of_the_mean_size": 3.4, "mean_absolute_difference_in_changes_between_members_as_percent_of_their_mean_size": 18.2}, "CCSD(T) on a cluster against r²SCAN+rVV10": {"on_each_member's_sign": {"agree": 2, "disagree": 0}, "on_each_pair's_order": {"agree": 1, "disagree": 0}, "mean_difference": 0.225, "mean_absolute_difference_as_percent_of_the_mean_size": 25.6, "mean_absolute_difference_in_changes_between_members_as_percent_of_their_mean_size": 4.5}, "RPBE against r²SCAN+rVV10": {"on_each_member's_sign": {"agree": 2, "disagree": 0}, "on_each_pair's_order": {"agree": 1, "disagree": 0}, "mean_difference": 0.585, "mean_absolute_difference_as_percent_of_the_mean_size": 66.5, "mean_absolute_difference_in_changes_between_members_as_percent_of_their_mean_size": 4.5}, "ωB97M-V on a cluster against r²SCAN+rVV10": {"on_each_member's_sign": {"agree": 2, "disagree": 0}, "on_each_pair's_order": {"agree": 1, "disagree": 0}, "mean_difference": 0.32, "mean_absolute_difference_as_percent_of_the_mean_size": 36.4, "mean_absolute_difference_in_changes_between_members_as_percent_of_their_mean_size": 9.1}}}, {"quantity": "the adsorption energy, in eV", "methods_and_checks": ["Plane-wave PAW DFT on slabs in VASP 6.6.1, with no zero-point terms. A learned potential proposed the structures, r²SCAN+rVV10 converged them, and any other method is a single point on those. This sort of step hasn't been checked against measurements. Where 17 of our saddles' energies from the gas were set against experiments, mostly for small molecules on silicon and metals, r²SCAN+rVV10 was off by 0.38 eV on average (70% of their mean size), and too low in 16. On the same structures the error was 0.30 eV (55%) in rev-vdW-DF2, 0.28 eV (51%) in RPBE. These checks, and any counts of repeated searches, are from calculations in our DFT code, another code. On our DFT code's structures for 81 cases, VASP's barriers and energies differed from that code's by a mean 0.016 eV in r²SCAN+rVV10 (1.4% of their mean size), by 0.009 eV or less in HSE06-D3(BJ) and RPBE (under 1%), and by 0.031 eV in rev-vdW-DF2 (3%). In the 38 quickest of 64 cases that were repeated whole, r²SCAN+rVV10's values differed by a median 0.013 eV (1%). But three of those searches ended with another path or site, and had values up to fourfold, or 1.5 eV, apart. RPBE has no dispersion term, so can put a state that dispersion binds, as it does a large adsorbed molecule, far too high. The methods' agreement is therefore also counted without it. A value “on a cluster” is a hybrid's on the slab, corrected to the named method on a cluster that is cut from it, and so isn't independent of that hybrid's."], "members": [{"member": "Cl", "r²SCAN+rVV10": -0.56, "CCSD(T) on a cluster": -0.61, "HSE06-D3(BJ)": -0.63, "rev-vdW-DF2": -0.43, "RPBE": 0.34, "ωB97M-V on a cluster": -0.57}, {"member": "Me", "r²SCAN+rVV10": -0.4, "CCSD(T) on a cluster": -0.46, "HSE06-D3(BJ)": -0.48, "rev-vdW-DF2": -0.35, "RPBE": 0.37, "ωB97M-V on a cluster": -0.44}], "agreement": {"margin": 0.03, "all methods but CCSD(T) on a cluster and RPBE and ωB97M-V on a cluster": {"on_each_member's_sign": {"agree": 2, "disagree": 0}, "on_each_pair's_order": {"agree": 1, "disagree": 0}}, "all methods": {"on_each_member's_sign": {"agree": 0, "disagree": 2}, "on_each_pair's_order": {"agree": 0, "disagree": 0, "too_close_to_tell": 1}}, "HSE06-D3(BJ) against r²SCAN+rVV10": {"on_each_member's_sign": {"agree": 2, "disagree": 0}, "on_each_pair's_order": {"agree": 1, "disagree": 0}, "mean_difference": -0.075, "mean_absolute_difference_as_percent_of_the_mean_size": 15.6, "mean_absolute_difference_in_changes_between_members_as_percent_of_their_mean_size": 6.3}, "rev-vdW-DF2 against r²SCAN+rVV10": {"on_each_member's_sign": {"agree": 2, "disagree": 0}, "on_each_pair's_order": {"agree": 1, "disagree": 0}, "mean_difference": 0.09, "mean_absolute_difference_as_percent_of_the_mean_size": 18.8, "mean_absolute_difference_in_changes_between_members_as_percent_of_their_mean_size": 50.0}, "CCSD(T) on a cluster against r²SCAN+rVV10": {"on_each_member's_sign": {"agree": 2, "disagree": 0}, "on_each_pair's_order": {"agree": 1, "disagree": 0}, "mean_difference": -0.055, "mean_absolute_difference_as_percent_of_the_mean_size": 11.5, "mean_absolute_difference_in_changes_between_members_as_percent_of_their_mean_size": 6.3}, "RPBE against r²SCAN+rVV10": {"on_each_member's_sign": {"agree": 0, "disagree": 2}, "on_each_pair's_order": {"agree": 0, "disagree": 0, "too_close_to_tell": 1}, "mean_difference": 0.835, "mean_absolute_difference_as_percent_of_the_mean_size": 174.0, "mean_absolute_difference_in_changes_between_members_as_percent_of_their_mean_size": 81.3}, "ωB97M-V on a cluster against r²SCAN+rVV10": {"on_each_member's_sign": {"agree": 2, "disagree": 0}, "on_each_pair's_order": {"agree": 1, "disagree": 0}, "mean_difference": -0.025, "mean_absolute_difference_as_percent_of_the_mean_size": 5.2, "mean_absolute_difference_in_changes_between_members_as_percent_of_their_mean_size": 18.8}}}, {"quantity": "the reaction energy, in eV", "methods_and_checks": ["Plane-wave PAW DFT on slabs in VASP 6.6.1, with no zero-point terms. A learned potential proposed the structures, r²SCAN+rVV10 converged them, and any other method is a single point on those. This sort of step hasn't been checked against measurements. Where 17 of our saddles' energies from the gas were set against experiments, mostly for small molecules on silicon and metals, r²SCAN+rVV10 was off by 0.38 eV on average (70% of their mean size), and too low in 16. On the same structures the error was 0.30 eV (55%) in rev-vdW-DF2, 0.28 eV (51%) in RPBE. These checks, and any counts of repeated searches, are from calculations in our DFT code, another code. On our DFT code's structures for 81 cases, VASP's barriers and energies differed from that code's by a mean 0.016 eV in r²SCAN+rVV10 (1.4% of their mean size), by 0.009 eV or less in HSE06-D3(BJ) and RPBE (under 1%), and by 0.031 eV in rev-vdW-DF2 (3%). In the 38 quickest of 64 cases that were repeated whole, r²SCAN+rVV10's values differed by a median 0.013 eV (1%). But three of those searches ended with another path or site, and had values up to fourfold, or 1.5 eV, apart. RPBE has no dispersion term, so can put a state that dispersion binds, as it does a large adsorbed molecule, far too high. The methods' agreement is therefore also counted without it. A value “on a cluster” is a hybrid's on the slab, corrected to the named method on a cluster that is cut from it, and so isn't independent of that hybrid's."], "members": [{"member": "Cl", "r²SCAN+rVV10": 0.45, "CCSD(T) on a cluster": 0.4, "HSE06-D3(BJ)": 0.32, "rev-vdW-DF2": 0.37, "RPBE": 0.51, "ωB97M-V on a cluster": 0.42}, {"member": "Me", "r²SCAN+rVV10": -0.91, "CCSD(T) on a cluster": -0.92, "HSE06-D3(BJ)": -1.02, "rev-vdW-DF2": -0.88, "RPBE": -0.76, "ωB97M-V on a cluster": -0.9}], "agreement": {"margin": 0.03, "all methods but CCSD(T) on a cluster and RPBE and ωB97M-V on a cluster": {"on_each_member's_sign": {"agree": 2, "disagree": 0}, "on_each_pair's_order": {"agree": 1, "disagree": 0}}, "all methods": {"on_each_member's_sign": {"agree": 2, "disagree": 0}, "on_each_pair's_order": {"agree": 1, "disagree": 0}}, "HSE06-D3(BJ) against r²SCAN+rVV10": {"on_each_member's_sign": {"agree": 2, "disagree": 0}, "on_each_pair's_order": {"agree": 1, "disagree": 0}, "mean_difference": -0.12, "mean_absolute_difference_as_percent_of_the_mean_size": 17.6, "mean_absolute_difference_in_changes_between_members_as_percent_of_their_mean_size": 1.5}, "rev-vdW-DF2 against r²SCAN+rVV10": {"on_each_member's_sign": {"agree": 2, "disagree": 0}, "on_each_pair's_order": {"agree": 1, "disagree": 0}, "mean_difference": -0.025, "mean_absolute_difference_as_percent_of_the_mean_size": 8.1, "mean_absolute_difference_in_changes_between_members_as_percent_of_their_mean_size": 8.1}, "CCSD(T) on a cluster against r²SCAN+rVV10": {"on_each_member's_sign": {"agree": 2, "disagree": 0}, "on_each_pair's_order": {"agree": 1, "disagree": 0}, "mean_difference": -0.03, "mean_absolute_difference_as_percent_of_the_mean_size": 4.4, "mean_absolute_difference_in_changes_between_members_as_percent_of_their_mean_size": 2.9}, "RPBE against r²SCAN+rVV10": {"on_each_member's_sign": {"agree": 2, "disagree": 0}, "on_each_pair's_order": {"agree": 1, "disagree": 0}, "mean_difference": 0.105, "mean_absolute_difference_as_percent_of_the_mean_size": 15.4, "mean_absolute_difference_in_changes_between_members_as_percent_of_their_mean_size": 6.6}, "ωB97M-V on a cluster against r²SCAN+rVV10": {"on_each_member's_sign": {"agree": 2, "disagree": 0}, "on_each_pair's_order": {"agree": 1, "disagree": 0}, "mean_difference": -0.01, "mean_absolute_difference_as_percent_of_the_mean_size": 2.9, "mean_absolute_difference_in_changes_between_members_as_percent_of_their_mean_size": 2.9}}}]}